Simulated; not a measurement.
{"formula": "Re2C", "space_group": "P6_3/mmc", "property": "relaxed structure and ground state", "method": {"name": "r²SCAN", "program": "VASP 6.6.1", "in_general": "The crystal is relaxed with density functional theory in VASP, a plane-wave PAW code, using r²SCAN, a meta-GGA functional, with spin. DFT starts from a learned potential's guess (PET-MAD or PET-OMat) where that lies near the starting structure, and from the starting structure too where the guess goes far. A few collinear magnetic orders are tried wherever a moment survives, and the relaxation keeps the starting symmetry unless such an order lowers it. All this is at 0 K, for perfectly ordered crystals, without zero-point energy, spin–orbit coupling, a Hubbard U or long-range dispersion forces. VASP gives the energies, forces and stresses, and our own optimiser moves the atoms and the cell, with the stress corrected for the finite cutoff."}, "structure": {"cell": {"a": 2.846, "c": 9.841}, "sites": [["Re", "4f", "1/3", "2/3", 0.6082], ["C", "2c", "1/3", "2/3", 0.25]], "relaxed_in": "r²SCAN", "starting_structure": "a calculated one from the Materials Project", "before_relaxation": {"space_group": "P6_3/mmc", "cell": {"a": 2.856, "c": 9.863}, "sites": [["Re", "4f", "1/3", "2/3", 0.6083], ["C", "2c", "1/3", "2/3", 0.25]]}}, "values": {"volume_Å3_per_atom": 11.5, "density_g_per_cm3": 18.5, "formation_energy_eV_per_atom": -0.085, "cohesive_energy_eV_per_atom": 7.55, "band_gap_eV": 0.0, "magnetic_order": "none"}, "notes_on_the_results": {"notes": ["Relaxed Re₂C: space group P6_3/mmc, 6 atoms in the primitive cell, 11.50 Å³ per atom, 18.50 g/cm³", "Neighbours: Re has 3 C at 2.16 Å and 10 Re (3 at 2.69, 1 at 2.79 and 6 at 2.85 Å). C has 6 Re at 2.16 Å [CRe₆ trigonal prism].", "Formation energy: −0.085 eV per atom, from hcp Re (space group P6_3/mmc) and graphite (space group P6_3/mmc).", "Magnetism: no moments. No lower state came from starting with parallel spins.", "Band gap (r²SCAN): none, so it is a metal. The density of states at the Fermi level, averaged over about 0.1 eV, is 0.22 per eV per atom."]}, "run_times": {"this_calculation": ["VASP, r²SCAN single point, 4 runs (6 atoms): from 39 s (98 k-points, spin-polarised, light settings) to 2.3 min (484 k-points, spin-polarised, light settings) on 4 vCPUs, summing to 5.5 min.", "The learned potential PET-OMat, finite-difference Hessian to precondition DFT's relaxation, 2 runs (6 atoms): 11 to 12 s each on 4 vCPUs (Intel Xeon).", "VASP, r²SCAN relaxation (6 atoms, 363 k-points, 2 steps): 1.8 min on 4 vCPUs (AMD EPYC).", "VASP, r²SCAN relaxation (6 atoms, 784 k-points, 2 steps): 83 s on 16 vCPUs (AMD EPYC).", "VASP, r²SCAN single point with band energies (6 atoms, 784 k-points, bands at 148 k-points): 2.9 min on 4 vCPUs (AMD EPYC).", "Together these used 65 vCPU-minutes."]}}